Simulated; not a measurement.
{"formula": "Y2IrPtC", "space_group": "P4/mmm", "property": "optical response and colour of a metal", "method": {"name": "r²SCAN", "program": "dft", "known_error": "In our tests on 21 metals, its reflectance near 633 nm missed the measured one by 4 percentage points in the median, but by 19 to 28 in copper, TiN and AuAl₂, and in an earlier test by 38 in VN."}, "notes": ["The spectrum is that of independent particles, without local fields or spin–orbit coupling. The free electrons' damping isn't calculated, but taken as 0.1 eV. The transitions between bands are smeared by 0.1 eV, and their lifetimes, which would smooth peaks and dips, are left out.", "A reflectance is a flat surface's at normal incidence, and the colour is that of its mirror reflection in daylight. They and ε are means over polarisations. The film is free-standing and has that mean ε, and the sunlight is AM1.5G. The sphere is far smaller than the wavelength, and a value for a range is a mean over photon energy.", "The lowest plasmon is taken as the first energy at which ε₁ rises through zero with an ε₂ under 2, or under 5 if that zero is sharp. The strongest peak of energy loss can lie far higher. Over 8 eV ε₁ often grazes zero, so the plasmon can be many eV wide, and another zero could have counted. Its energy hasn't been tested against measurement."], "structure": {"cell": {"a": 4.972, "c": 3.796}, "sites": [["Y", "2e", 0, 0.5, 0.5], ["Ir", "1a", 0, 0, 0], ["Pt", "1c", 0.5, 0.5, 0], ["C", "1b", 0, 0, 0.5]], "relaxed_in": "r²SCAN", "starting_structure": "a calculated one from the Alexandria database"}, "values": {"unscreened_plasma_energy_of_free_electrons_eV": 5.5, "least_unscreened_plasma_energy_over_polarisations_eV": 4.35, "polarisation_of_plasmon_and_onset": "along c", "lowest_plasmon_eV": 8.16, "interband_onset_eV": null, "reflectance_percent": {"450 nm": 41, "550 nm": 47, "633 nm": 49, "650 nm": 49}, "permittivity_at_633_nm": {"ε1": -0.44, "ε2": 14}, "interband_ε2": {"0.5 eV": 9.2, "0.75 eV": 13, "1 eV": 18, "1.25 eV": 17, "1.5 eV": 14, "2 eV": 14, "3 eV": 10, "5 eV": 6.8}, "plasmonic_quality_−ε1/ε2_at_633_nm": 0.03, "colour_CIELAB": {"L*": 74, "a*": 0, "b*": 6, "C*": 6}, "sunlight_absorbed_by_an_opaque_piece_percent": 45, "daylight_through_a_10_nm_film_percent": 34, "width_of_hyperbolic_range_eV": 0.0, "absorption_of_a_small_sphere_in_water_um2_per_um3": {"400 to 700 nm": 20, "700 to 1350 nm": 7.6}, "mean_interband_ε2_from_800_to_2500_nm": 15}, "ground_state": {"method": "r²SCAN", "program": "dft", "energy_above_hull_meV_per_atom": 71, "magnetic_order": "none"}, "notes_on_the_results": {"notes": ["The free electrons' plasma energy is 5.50 eV (4.4 across c and 7.3 along c). The plasmon is given for light polarised along c, where the crystal conducts best. That polarisation's ε₁ first rises through zero at 2.69 eV, but with an ε₂ of 12 that is too damped to count as a plasmon. The lowest zero that is sharp, or has little loss, is the plasmon at 8.16 eV.", "Up to 8 eV, the mean ε₂ of the transitions between bands has local peaks of 18 at 1.0 eV and 9.3 at 4.3 eV. For light polarised along c, the ε₂ of the transitions between bands is already over 1 at 0.3 eV, the lowest energy that is looked at, so no onset is given. A clear window, in which it stays under 1 just above the plasmon, is looked for only where the plasmon lies under 5 eV.", "At 633 nm, by axis, ε is 1.4 + 13i across c and −4.2 + 15i along c. Depending on the polarisation, it reflects 45% across c and 55% along c, a contrast of 10 points.", "The absorption of a small sphere of it in water has no strong, clear peak between 0.5 and 5 eV, but rises to 57 μm² per μm³ by 5 eV. The sphere's plasmon needs ε₁ near −3.5 and a small ε₂.", "From 4.54 eV to 6.53 eV, ε₁ is negative for one polarisation and positive for another, and that is the widest of several such stretches. But to count as hyperbolic it has to be larger in size than ε₂ in both, and no such range is 0.05 eV wide. Within that stretch it comes nearest at 5.20 eV, where ε is 1.7 + 6.4i across c and −1.5 + 7.6i along c."]}, "run_times": {"this_property": ["r²SCAN single point with independent-particle optics (5 atoms, 576 k-points, 288-point k-mesh for the optics, 81 bands, k·p interpolation between the k-points): 47 s on 4 vCPUs (AMD EPYC)."]}}